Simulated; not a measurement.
{"formula": "Y5Sb3F", "space_group": "P6_3/mcm", "property": "electric field gradients and quadrupole couplings", "method": {"name": "r²SCAN", "program": "dft", "known_error": "In our tests on 74 crystals, none a known magnet or with a U, 83 quadrupole couplings lay typically 10% from the measured ones, but small ones can be far off, and in four salts with nearly degenerate d orbitals Fe's Mössbauer splittings were mostly 1.6 to 3 times too large."}, "notes": ["The gradients are for atoms at rest. Vzz is the tensor's principal value of largest size. A coupling is the size of eQVzz/h, for the isotope's tabulated quadrupole moment Q (Stone, IAEA, INDC(NDS)-0833, 2021). A site's number counts its element's sites in the structure's order.", "Spin–orbit coupling is left out, which can move the gradients at and beside Sb. In our tests it moved some heavy elements' by next to nothing, and Bi's in Bi₂Se₃ by over half.", "The gradients are those of the magnetic state, whose order, uneven filling of the orbitals or slight distortion can give a site a gradient or an asymmetry that the structure's symmetry forbids. Where it makes a site's atoms differ, the largest is given. An NQR line leaves out the hyperfine field of that order, which would split it."], "caution": "Some of these results are doubtful; see the notes after them.", "structure": {"cell": {"a": 8.958, "c": 6.274}, "sites": [["Y", "4d", "1/3", "2/3", 0], ["Y", "6g", 0.2568, 0, 0.25], ["Sb", "6g", 0.6139, 0, 0.25], ["F", "2b", 0, 0, 0]], "relaxed_in": "r²SCAN", "starting_structure": "a calculated one from the Alexandria database"}, "values": {"sites": {"Y1": {"Vzz_1e21_V_per_m2": 4.81, "asymmetry": 0.0}, "Y2": {"Vzz_1e21_V_per_m2": -10.0, "asymmetry": 0.35}, "Sb": {"Vzz_1e21_V_per_m2": 7.23, "asymmetry": 0.02, "Vzz_axis": "along c", "isotope": "121Sb", "quadrupole_coupling_size_MHz": 95.0, "highest_NQR_line_MHz": 28.5}, "F": {"Vzz_1e21_V_per_m2": 0.96, "asymmetry": 0.0}}}, "ground_state": {"method": "r²SCAN", "program": "dft", "energy_above_hull_meV_per_atom": 100, "magnetic_order": "ferromagnetic", "kind_of_order_is_decided_in_this_method": false}, "notes_on_the_results": {"notes": ["By Löwdin's projections, Sb's p orbital along the axis of Vzz holds 1.25 electrons, and the two across it 1.29 each on average. These counts move charge from anions to cations, so they compare only between sites with like neighbours, and to about 0.03 electron. In our tests an imbalance of under 0.2 electron followed the gradient poorly.", "At Y1, Y2 and F, a coarser mesh of k-points may change the gradient by up to a quarter, or by 0.04 × 10²¹ V/m² where it is small.", "The remaining notes are on the crystal's structure and ground state.", "The magnetic order is undecided, since a rougher run with opposed spins, which are slight within the atomic spheres, ended near or below parallel spins and wasn't followed up. DFT often gives a metal weak moments that the real one lacks, so this one's may not be real."]}, "run_times": {"this_property": ["r²SCAN single point with electric field gradients, 2 runs (18 atoms, spin-polarised): 61 s (288 k-points) and 1.8 min (490 k-points) on 16 vCPUs (Intel Xeon).", "r²SCAN single point (18 atoms, 288 k-points, spin-polarised): 1.9 min on 16 vCPUs (Intel Xeon).", "Together these used 76 vCPU-minutes."]}}